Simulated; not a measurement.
{"formula": "BaIrCuAl5", "space_group": "Imm2", "property": "electron–phonon coupling and superconductivity", "method": {"name": "Harmonic phonons and their coupling to the electrons by linear response in PBEsol, with spin–orbit coupling, and then the isotropic Eliashberg equations, with an assumed μ* of 0.13, the conventional value (arXiv:cond-mat/9604124), which we take at the phonons' root mean square energy", "program": "dft", "known_error": "In our tests on 11 heavy superconductors it gave 0.4 to 3.4 times the measured transition temperatures, and typically 0.8 times."}, "notes": ["The mesh of phonons stands for a supercell 12 Å wide. The electrons' smearing of 0.4 eV, with which the phonons were calculated, can hide a weak charge-density wave. For the sums over the Fermi surface, the phonons and their coupling were interpolated onto a much denser mesh.", "With an eighth of the points on the mesh for the Fermi surface, λ comes out within 1%. The full mesh's density of states is within 3% of the converged one. The phonons' own mesh wasn't refined. At q = (0.5, 0, 0.5) and q = (0.5, 0.5, 0) in the reciprocal axes of the cell that is given, where a distortion would double the primitive cell, the phonons are merely interpolated, so an instability there could be missed.", "A transition temperature of zero means that none was found down to 0.1 K.", "It's in PBEsol since we don't run r²SCAN's linear response with spin–orbit coupling."], "caution": "Some of these results are doubtful; see the notes after them.", "structure": {"cell": {"a": 4.126, "b": 7.247, "c": 10.328}, "sites": [["Ba", "2a", 0, 0, 0], ["Ir", "2b", 0, 0.5, 0.2216], ["Cu", "2b", 0, 0.5, 0.7632], ["Al", "2b", 0, 0.5, 0.9904], ["Al", "4d", 0, 0.1862, 0.6634], ["Al", "4d", 0, 0.1885, 0.3333]], "relaxed_in": "r²SCAN", "starting_structure": "a calculated one from the Open Quantum Materials Database"}, "values": {"electron_phonon_coupling_lambda": 0.3, "lambda_by_the_element_that_moves": {"Ba": 0.05, "Ir": 0.05, "Cu": 0.04, "Al": 0.16}, "three_lowest_branches_share_of_lambda_percent": 22, "most_strongly_coupled_share_of_the_zone_that_gives_half_of_lambda_percent": 47, "superconducting_temperature_K": 0.0, "superconducting_temperature_at_other_mu_star_K": {"0.10": 0, "0.16": 0}, "superconducting_temperature_anisotropic_K": 0.0, "sommerfeld_coefficient_with_phonon_enhancement_mJ_per_K2_per_mol_of_formula_units": 7.3, "states_of_both_spins_at_fermi_level_per_eV_per_atom": 0.3, "plasma_energy_eV": 4.2, "root_mean_square_fermi_speed_1e6_m_per_s": 0.66, "coupling_weighted_logarithmic_mean_phonon_energy_meV": 18, "coupling_weighted_root_mean_square_phonon_energy_meV": 22, "lambda_times_mean_square_phonon_energy_meV2": 150, "phonon_energy_below_which_half_of_lambda_lies_meV": 18, "highest_phonon_energy_meV": 54}, "ground_state": {"method": "r²SCAN", "program": "dft", "energy_above_hull_meV_per_atom": 15, "magnetic_order": "none"}, "notes_on_the_results": {"notes": ["The values aren't for the structure given, but for the one to which it relaxes again in PBEsol without spin–orbit coupling, where its volume is 2.2% smaller."]}, "run_times": {"this_property": ["PBEsol single point, 2 runs (8 atoms): 6 s (72 k-points) and 26 s (576 k-points) on 4 vCPUs (Intel Xeon).", "PBEsol relaxation (8 atoms, 288 k-points, 6 steps): 28 s on 4 vCPUs (Intel Xeon).", "PBEsol+SOC DFPT electron–phonon coupling with its ground state, Boltzmann resistivity and Eliashberg equations (8 atoms, 324 k-points, 12-point q-mesh, 6,144-point fine k- and q-mesh): 33 min on 60 vCPUs (Intel Xeon).", "Together these used 33 vCPU-hours."]}}